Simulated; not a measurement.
{"formula": "C2H4N6O2", "space_group": "C2/c", "property": "relaxed structure and formation energy", "method": {"name": "r²SCAN+rVV10", "program": "dft", "known_error": "On molecular and organic crystals with hydrogen in our tests, none with a Hubbard U, it put 14 formation energies 0.1 eV per atom below their measured enthalpies, and made volumes 5% too small, on average. Its competing phases and elements may have used any of our builds. Put on one zero, their energies agreed within 0.13 meV per atom in nine of ten, but about one magnetic run in fifty ended in another state."}, "notes": ["The hull is built from a list of measured and predicted phases of these elements, in the same method. Most of those were relaxed by a learned potential and then loosely by DFT, which in a few left the potential's cell as it was.", "The formation energy leaves out zero-point energy, which matters with so much hydrogen, and in our tests those of compounds rich in N–H bonds lay 0.06 to 0.19 eV per atom below their measured enthalpies.", "The cohesive energy is relative to free atoms, and not to free molecules.", "An organic compound can lie far above the hull and still keep, since its bonds change only over high barriers.", "The groups are judged by their atoms' distances, and leave out bonds to metals.", "A label such as C1 counts that element's sites, in the structure's order.", "The formation energy is relative to graphite, H₂ molecules, O₂ molecules and N₂ molecules.", "In a crystal of molecules, the gap in r²SCAN+rVV10 was typically 35 to 45% narrower than by G₀W₀ in our tests."], "values": {"formation_energy_eV_per_atom": -0.004, "energy_above_hull_meV_per_atom": 500, "cohesive_energy_eV_per_atom": 4.24, "band_gap_eV": 2.01, "gap_is_direct": false, "least_direct_gap_eV": 2.06, "density_g_per_cm3": 1.81, "volume_Å3_per_atom": 9.47, "magnetic_order": "none", "covalent_groups_of_non_metals_per_formula_unit": {"C2H4N6O2": 1}, "dimensions_of_bonding": 0, "is_polar": false, "nearest_neighbours_Å": {"H–N": 1.02, "O–N": 1.24, "N–N": 1.31, "C–N": 1.33}, "neighbours": {"C1 and C2": "2 N at 1.33 to 1.38 Å and 1 C at 1.40 Å", "H1 and H2": "1 N at 1.02 Å, facing 1 N at 1.93 to 1.95 Å (N–H···N 166 to 169°)", "H3": "1 N at 1.02 Å, facing 1 N at 2.25 Å (N–H···N 159°)", "H4": "1 N at 1.02 Å, facing 1 O at 1.98 Å (N–H···O 177°)", "O1 and O2": "1 N at 1.24 to 1.25 Å", "N1": "2 H at 1.02 Å (119° apart) and 1 C at 1.33 Å", "N2": "2 H at 1.02 Å (108° apart) and 1 N at 1.38 Å", "N3": "1 N at 1.32 Å and 1 C at 1.37 Å (N–N–C 110°)", "N4": "2 O at 1.24 and 1.25 Å (124° apart) and 1 C at 1.38 Å", "N5": "2 N at 1.31 and 1.38 Å and 1 C at 1.37 Å", "N6": "2 N at 1.31 and 1.32 Å (109° apart)"}, "lowest_mixture_of_other_formulas": [{"formula": "N2", "space_group": "P4_2/mnm", "share_of_atoms": 0.357, "formation_energy_eV_per_atom": -0.047, "structure_is_from": "the Materials Project"}, {"formula": "NH4HCO3", "space_group": "Pccn", "share_of_atoms": 0.357, "formation_energy_eV_per_atom": -0.965, "structure_is_from": "the Materials Project"}, {"formula": "NH4CH2O2N", "space_group": "Ibam", "share_of_atoms": 0.196, "formation_energy_eV_per_atom": -0.731, "structure_is_from": "the Materials Project"}, {"formula": "C", "share_of_atoms": 0.089}], "energy_above_that_mixture_meV_per_atom": 500}, "measured": ["Measured at 150 K: a = 12.818 Å, b = 4.846 Å, c = 18.247 Å and β = 100.49° (He et al., Chemical communications (Cambridge, England), 2016; COD 7124688). The relaxed volume is 4.8% smaller. In the measured cell, the relaxed fractional coordinates put every atom but H within 0.08 Å of its measured place, and every H within 0.21 Å. A measured place of H is often rough, above all where it was found with X-rays, which hardly see H and put it too near the atom that it is bonded to.", "Measured: volume 9.95 Å³/atom (150 K, diffraction)."], "structure": {"cell": {"a": 12.664, "b": 4.727, "c": 17.989, "beta": 100.02}, "sites": [["C", "8f", 0.0988, 0.2479, 0.0829], ["C", "8f", 0.1875, 0.379, 0.1269], ["H", "8f", 0.033, 0.4683, 0.3967], ["H", "8f", 0.0559, 0.2046, 0.4669], ["H", "8f", 0.0908, 0.0456, 0.8692], ["H", "8f", 0.1107, 0.2661, 0.8017], ["O", "8f", 0.1046, 0.3148, 0.6915], ["O", "8f", 0.2205, 0.2086, 0.2964], ["N", "8f", 0.0057, 0.297, 0.4227], ["N", "8f", 0.1174, 0.2433, 0.859], ["N", "8f", 0.1387, 0.0396, 0.043], ["N", "8f", 0.1921, 0.3977, 0.6766], ["N", "8f", 0.225, 0.2626, 0.8903], ["N", "8f", 0.244, 0.0353, 0.0607]], "relaxed_in": "r²SCAN+rVV10", "before_relaxation": {"source": "a measured one from the Crystallography Open Database", "space_group": "C2/c", "cell": {"a": 12.818, "b": 4.846, "c": 18.247, "beta": 100.49}, "sites": [["C", "8f", 0.1, 0.2432, 0.0833], ["C", "8f", 0.1874, 0.3703, 0.1265], ["H", "8f", 0.0274, 0.434, 0.4009], ["H", "8f", 0.0477, 0.22, 0.4599], ["H", "8f", 0.0968, 0.078, 0.8703], ["H", "8f", 0.1112, 0.26, 0.8096], ["O", "8f", 0.1054, 0.3308, 0.6906], ["O", "8f", 0.2218, 0.1929, 0.2963], ["N", "8f", 0.0044, 0.2894, 0.4218], ["N", "8f", 0.1178, 0.2435, 0.86], ["N", "8f", 0.1385, 0.0397, 0.0438], ["N", "8f", 0.1919, 0.41, 0.6765], ["N", "8f", 0.2259, 0.2662, 0.8899], ["N", "8f", 0.2437, 0.0358, 0.0613]]}}, "notes_on_the_results": {"notes": ["DFT reaches this structure both by itself and after a learned potential has taken the relaxation's first steps. No distortion of lower symmetry was looked for, except any that an order of spins or orbitals brings, so the crystal may be unstable against one.", "The strongest bonds, judged by their lengths, form separate C₂H₄O₂N₆ groups, and the shortest contact between those is H–N at 1.93 Å. Between atoms other than H it is O–N at 2.82 Å.", "Another structure of this formula, a measured one (COD 7124690) in space group P2_1, made of separate C₂H₄O₂N₆ molecules whose atoms are bonded differently, lies 28 meV per atom below the crystal. That structure has a formation energy of −0.032 eV per atom and 9.0 Å³ per atom, and is listed with 56 atoms in its primitive cell. On its own mesh of k-points, that structure's gap is 2.0 eV in r²SCAN+rVV10.", "The relaxed crystal is itself among the listed phases, and the Materials Project or the COD lists a sample in its space group.", "No moments survive from a start with parallel spins.", "The band gap is indirect, from the zone-boundary point k = (1, 0, 0) to Γ. The least direct gap lies at the zone-boundary point k = (1, 0, 0). Here k is in the reciprocal axes of the conventional cell."]}, "run_times": {"relaxation_and_ground_state": ["The learned potential PET-MAD, first guess at the structure, which DFT may not use (56 atoms): 29 s on 4 vCPUs (AMD EPYC).", "r²SCAN+rVV10 single point, 2 runs (56 atoms, spin-polarised): 9 s (25 k-points) and 11 s (15 k-points) on 16 vCPUs.", "r²SCAN+rVV10 relaxation, 4 runs (56 atoms): from 8 s (15 k-points, 6 steps) to 54 s (15 k-points, 15 steps) on 16 vCPUs, summing to 1.7 min.", "r²SCAN+rVV10 single point with band energies, 2 runs (56 atoms, 25 k-points): 23 s (bands at 18 k-points) and 33 s (bands at 60 k-points) on 16 vCPUs (Intel Xeon).", "Together these used 49 vCPU-minutes."]}}